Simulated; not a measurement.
{"formula": "Mg2Si", "space_group": "Fm-3m", "property": "point defect", "of": {"defect": "interstitial H"}, "method": {"name": "r²SCAN supercell at one k-point, searched from several starting structures in PBEsol, corrected for its size, and set against HSE06's band edges, with the energies of the states that are stable or nearly so from a larger supercell of 108 atoms", "program": "VASP 6.6.1, with our DFT code for the band edges and the permittivity, and pydefect 0.10.1 for the correction", "known_error": "Hydrogen's levels were 0.07 eV from measured ones on average in eight semiconductors; formation energies were 0.5 eV off for Schottky and Frenkel pairs, nearly all in halides, and a like calculation of neutral oxygen vacancies was 0.8 eV off; those tests had no larger supercell."}, "notes": ["Charges from +1 to −1 were calculated, in a supercell of 48 atoms whose images lie 11.0 Å apart. There, at one mean-value k-point, away from Γ, VASP relaxed nine defect structures with PBEsol, and then, with r²SCAN, the best at each charge that the defect held. A relaxation stops, often at its first step in the second functional, once it is predicted to gain under 4 meV more in the first or 8 meV in the second, and that gain is counted. One that runs out of steps may have up to 50 meV left. The size correction (after Kumagai and Oba) uses a static permittivity of 19.7.", "Aligned by the mean electrostatic potential, HSE06's valence-band top lies 0.18 eV below r²SCAN's, and its conduction-band bottom 0.06 eV below r²SCAN's, whose gap is 0.45 eV with the supercell's settings. Unless it is said below, a deep level stays put while those edges move, so its depth changes by that edge's shift.", "H₂ is taken as no richer than at 1000 K and 1 bar, and all else is at 0 K."], "caution": "Some of these results are doubtful; see the notes after them.", "structure": {"cell": {"a": 6.338}, "sites": [["Mg", "8c", 0.25, 0.25, 0.25], ["Si", "4a", 0, 0, 0]], "relaxed_in": "r²SCAN", "starting_structure": "a measured one from the Crystallography Open Database"}, "values": {"host_band_gap_eV": 0.56, "stable_charges": [1, -1], "further_charges_may_be_stable": true, "transition_levels": [{"charges": "+1/-1", "above_valence_band_eV": 0.52, "below_conduction_band_eV": 0.05}], "formation_energy_with_fermi_level_at_valence_band_top_eV": {"+1": 1.15, "-1": 2.19}, "formation_energy_with_fermi_level_in_mid_gap_eV": 1.44, "growth_for_these_energies": {"favours_the_defect": "most", "chemical_potentials_from_elements_at_0_K_eV": {"H": -0.71}, "in_equilibrium_with": ["H₂ gas at 1000 K and 1 bar"]}}, "ground_state": {"method": "r²SCAN", "program": "our DFT code", "energy_above_hull_meV_per_atom": 0, "magnetic_order": "none"}, "notes_on_the_results": {"notes": ["With r²SCAN, VASP also relaxed the states that are stable or nearly so in a larger supercell, of 108 atoms whose images lie 14.2 Å apart, and corrected them likewise. That changed their energies by 0.00 eV at +1 and −0.04 eV at −1. The results include those changes, while the structures and any other state's energy are the first cell's. Counting from the valence-band top, the first cell alone gave (+1/−1) at 0.54 eV.", "The level (+1/−1) takes more than one electron at once, but there the charge 0 lies 0.04 eV higher by a hydrogen-like estimate, so near that a negative U isn't shown.", "At a charge of +1, it has 1 Si at 1.56 Å. At a charge of −1, it has 8 Mg at 2.63 to 2.70 Å and 3 Si at 3.20 Å.", "The level (+1/−1) lies so near the conduction-band bottom that the charge −1 may not be stable. Only the nearest neighbours are listed, so longer bonds may be left out.", "The remaining notes are on the crystal's structure and ground state.", "In r²SCAN, a gap as narrow as this crystal's is often half the real one, or less."]}, "run_times": {"this_property": ["Our DFT code, r²SCAN single point (3 atoms, 5×5×5 k-mesh): 4 s on 4 vCPUs (AMD EPYC).", "Our DFT code, HSE06 single point with band energies (3 atoms, 6×6×6 k-mesh, bands at 1 k-point): 7 s on 16 vCPUs (AMD EPYC).", "Our DFT code, r²SCAN single point with band energies (3 atoms, 7×7×7 k-mesh, bands at 4 k-points): 4 s on 4 vCPUs (AMD EPYC).", "Our DFT code, r²SCAN DFPT Γ-point phonons, permittivity and Born charges with their ground state (3 atoms, 6×6×6 k-mesh, 9×9×9 k-mesh for the density and further k-points of its own for the field's response): 16 s on 4 vCPUs (AMD EPYC).", "pydefect, finite-size charge corrections, 11 runs: 3 s each on 4 vCPUs (AMD EPYC), summing to 33 s.", "Its runs, timed or not, include those on the perfect crystal, and any on an element, but not those behind its hull of competing phases."]}}